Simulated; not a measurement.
{"formula": "Hf2TiSe4", "space_group": "C2/m", "property": "orbital make-up of the electronic states", "method": {"name": "r²SCAN, with Löwdin's projections of the states", "program": "our DFT code", "known_error": "In our tests on 61 crystals, our DFT code and VASP agreed within 0.05 eV on a centre and 1 point on a share nine times in ten, but another choice of orbitals often changes a share by 10 to 60% of itself, and typically moves a centre by 0.1 eV, or by 0.3 for an early metal's d and 0.7 for a metal's p."}, "notes": ["Our DFT code projects the states on free atoms' orbitals, made orthogonal by Löwdin's method, and our own script averages over energy, so counts and shares are approximate.", "A shell's centre is the mean energy of the middle 80% of its filled states, over all its element's atoms, and its marks are the means around their 10% and 90% points. Its count includes its share of the bonds, so a formally empty shell has one too.", "Energies are from the Fermi level, and states are counted down to −17 eV. A shell may have gaps between its marks, so its centre is a mean and needn't be a level. Weight in a distant band can pull a mark far out, and the centre too.", "Densities of states are of both spins, and are converged to about 5%, except beside narrow peaks and in dips. Those at the Fermi level are averaged over about 0.1 eV, so beside a steep edge they take in its tail.", "The rest of the states lies in shells that aren't named, such as most elements' outer s, or in no orbital, as between the atoms. Most metals' empty p shells aren't projected on, so their neighbours' counts and shares take in part of that weight.", "These states are calculated without spin–orbit coupling, which would split Hf 5d and Se 4p.", "The remaining notes are on the crystal's structure and ground state.", "Without a U, r²SCAN can turn an insulating sulfide or selenide with moments into a metal, as r²SCAN did GaV₄S₈ in our tests, though most such metals had no gap in HSE06 either.", "r²SCAN can give a metal moments that are too large, or that the real one lacks, and can choose the wrong order."], "structure": {"cell": {"a": 14.295, "b": 3.639, "c": 6.483, "beta": 116.48}, "sites": [["Hf", "4i", 0.2534, 0, 0.2751], ["Ti", "2a", 0, 0, 0], ["Se", "4i", 0.1152, 0, 0.4469], ["Se", "4i", 0.3727, 0, 0.0392]], "relaxed_in": "r²SCAN", "starting_structure": "a calculated one from the Alexandria database"}, "values": {"filled_shells": {"Hf 5d": {"electrons_per_atom": 3.0, "centre_eV": null, "lower_mark_eV": null, "upper_mark_eV": -0.4}, "Ti 3d": {"electrons_per_atom": 2.9, "centre_eV": -1.85, "lower_mark_eV": -6.1, "upper_mark_eV": -0.2}, "Se 4p": {"electrons_per_atom": 4.5, "centre_eV": -4.42, "lower_mark_eV": -6.2, "upper_mark_eV": -2.8}}, "states_at_the_fermi_level_per_eV_per_atom": 0.38, "mean_states_per_eV_per_atom_in_ranges_from_the_fermi_level": {"−1.5 to 0 eV": 0.38, "−0.3 to 0 eV": 0.58, "0 to 0.3 eV": 0.4, "0 to 1.5 eV": 0.59}, "shares_at_the_fermi_level_percent": {"Hf 5d": 43, "Ti 3d": 42, "Se 4p": 11, "the rest": 4}, "states_at_the_fermi_level_per_eV_per_atom_of_its_element": {"Hf 5d": 0.57, "Ti 3d": 1.11, "Se 4p": 0.071}}, "ground_state": {"method": "r²SCAN", "program": "our DFT code", "energy_above_hull_meV_per_atom": 24, "magnetic_order": "antiferromagnetic"}, "notes_on_the_results": {"notes": ["Part of Hf 5d lies far down, among the s bands, which pull its lower mark down to −10.6 eV, and can pull its centre too, which comes out at −3.66 eV, so neither is given as a value.", "Within 1.5 eV of the Fermi level the density of states, per eV and atom and averaged over about 0.1 eV, is highest (0.93) at −0.30 eV. It stays above half of that from −0.62 to −0.12 eV. Unaveraged, it is under 0.002, as in a gap or a very light band, from about −1.57 to −1.37 eV."]}, "run_times": {"this_property": ["Our DFT code, r²SCAN single point with density of states (14 atoms, 10×10×10 k-mesh, 19×19×19 k-mesh for the density of states, spin-polarised): 16 min on 16 vCPUs (Intel Xeon)."]}}